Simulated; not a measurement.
{"formula": "KPO3", "space_group": "P2_1/c", "property": "elastic stiffness", "method": {"name": "r²SCAN, from the stresses under strains of about 1% with the atoms relaxed, at 0 K", "program": "dft", "known_error": "In our tests of r²SCAN on semiconductors and insulators without moments, the bulk modulus was typically 6% from the measured one (167 crystals), and the shear modulus 4%, mostly too high (57)."}, "notes": ["The constants are the independent ones, in Voigt's notation, with x along a and y in the plane of a and b.", "The first three moduli are a polycrystal's, as Hill's means of Reuss's and Voigt's bounds, and they give the sound speeds and the Debye temperature. The hydrostatic bulk modulus is a single crystal's, in the limit of zero pressure. The minimum conductivity is Cahill's estimate of what vibrations alone would carry in the same solid fully disordered, at high temperature, and isn't the crystal's.", "An elastically stable crystal can still have unstable vibrations.", "The remaining notes are on the crystal's structure and ground state.", "The gap in r²SCAN is typically 20 to 30% too narrow, by our tests."], "values": {"bulk_modulus_GPa": 29.4, "shear_modulus_GPa": 16.0, "young_modulus_GPa": 40.5, "poisson_ratio": 0.27, "elastically_stable": true, "elastic_constants_GPa": {"C11": 33.1, "C12": 18.8, "C13": 23.4, "C22": 81.4, "C23": 14.2, "C33": 49.9, "C44": 15.5, "C55": 16.4, "C66": 20.6, "C15": 3.2, "C25": 4.2, "C35": -1.9, "C46": 3.2}, "density_g_per_cm3": 2.42, "hydrostatic_bulk_modulus_GPa": 28.0, "bulk_modulus_bounds_GPa": [28.0, 30.8], "shear_modulus_bounds_GPa": [14.2, 17.7], "universal_anisotropy_index": 1.3, "bulk_over_shear_modulus": 1.84, "young_moduli_along_x_y_z_GPa": [19.5, 70.3, 32.2], "linear_compressibilities_along_x_y_z_per_TPa": [21.5, 6.17, 8.01], "longitudinal_sound_speed_km_per_s": 4.57, "transverse_sound_speed_km_per_s": 2.57, "mean_sound_speed_km_per_s": 2.86, "debye_temperature_K": 336, "minimum_lattice_thermal_conductivity_W_per_m_K": 0.84}, "measured": ["Measured on KPO3 (phase not stated): density 2.393 g/cm³.", "Measured on KPO3 (phase not stated): density 2.45 g/cm³ (293 K)."], "structure": {"cell": {"a": 10.27, "b": 4.562, "c": 14.079, "beta": 101.05}, "sites": [["K", "4e", 0.0661, 0.2198, 0.1735], ["K", "4e", 0.3944, 0.7361, 0.6314], ["P", "4e", 0.2157, 0.2006, 0.4448], ["P", "4e", 0.3122, 0.6988, 0.3475], ["O", "4e", 0.0826, 0.2238, 0.3815], ["O", "4e", 0.2002, 0.7173, 0.2631], ["O", "4e", 0.236, 0.2289, 0.0495], ["O", "4e", 0.276, 0.6249, 0.939], ["O", "4e", 0.3238, 0.1236, 0.8954], ["O", "4e", 0.448, 0.7255, 0.8335]], "relaxed_in": "r²SCAN", "starting_structure": "a calculated one from the Materials Project"}, "ground_state": {"method": "r²SCAN", "program": "dft", "energy_above_hull_meV_per_atom": 0, "magnetic_order": "none"}, "run_times": {"this_property": ["r²SCAN relaxation in a fixed cell for the elastic constants, 9 runs (40 atoms, 30 k-points): from 33 s (4 steps) to 97 s (8 steps) on 16 vCPUs (Intel Xeon), summing to 9.8 min."]}}